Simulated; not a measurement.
{"material": "amorphous Si₆₅B₂₇Al₈ oxide", "nominal_atomic_percent": {"Al": 2.83, "B": 9.56, "O": 64.6, "Si": 23.01}, "how_its_cells_were_made": "The learned potential PET-MAD-S 1.6 cooled 6 melts of about 98 atoms (starting temperature 4300 to 4500 K) at 120 K/ps, with its pressure corrected to DFT's, to 45% of their starting temperature, and then to 300 K in a few ps. VASP, in r²SCAN+rVV10 without spin, then relaxed each glass's atoms and volume at 0 K. Springs kept the hot anions from pairing. So fast a quench leaves more disorder than a real glass has, and the composition may really crystallise or unmix.", "cell": "Number 4 of 5. One cell's values scatter about the glass's.", "atoms_in_the_cell": {"Al": 3, "B": 9, "O": 62, "Si": 22}, "structure": {"method": "A learned potential's quench, last relaxed in r²SCAN+rVV10 by our DFT code.", "cubic_cell_side_angstrom": 11.409, "positions_angstrom": {"Al": [[9.31, 5.7, 2.84], [6.49, 5.14, 7.81], [7.77, 3.5, 3.23]], "B": [[11.39, 3.37, 5.12], [11.26, 7.09, 3.58], [3.32, 5.67, 1.78], [2.74, 8.91, 6.26], [5.45, 3.37, 9.81], [8.09, 7.81, 1.78], [10.65, 10.9, 3.07], [1.24, 2.35, 3.32], [5.89, 7.63, 3.25]], "O": [[1.15, 3.0, 4.51], [5.34, 9.11, 8.55], [7.99, 2.14, 4.22], [0.85, 6.46, 0.13], [9.38, 10.62, 10.84], [1.36, 6.1, 7.34], [10.62, 4.76, 8.03], [10.0, 6.3, 10.08], [3.99, 8.4, 6.47], [2.36, 9.4, 2.58], [0.11, 2.21, 2.55], [6.66, 3.68, 1.99], [6.56, 4.83, 6.07], [5.62, 6.64, 7.78], [11.32, 4.19, 0.85], [8.97, 1.3, 9.49], [7.1, 10.84, 9.42], [5.04, 0.28, 7.96], [8.99, 0.43, 6.01], [3.26, 7.38, 8.75], [3.56, 0.16, 1.3], [8.34, 8.99, 1.16], [7.07, 10.25, 6.87], [3.58, 9.08, 0.43], [8.82, 6.69, 1.54], [0.79, 7.92, 3.99], [7.94, 5.18, 3.91], [2.09, 2.06, 0.21], [2.41, 1.86, 2.9], [4.99, 2.08, 9.99], [4.28, 11.02, 10.26], [9.43, 3.9, 2.5], [8.07, 5.31, 8.54], [1.7, 8.69, 7.11], [11.31, 4.69, 5.53], [10.71, 8.48, 0.03], [4.6, 5.29, 1.64], [9.94, 7.12, 4.06], [9.63, 3.7, 10.06], [10.43, 6.95, 6.57], [2.93, 6.97, 1.91], [0.12, 1.66, 9.95], [9.34, 9.24, 5.77], [10.35, 2.51, 5.24], [2.65, 1.29, 9.09], [9.35, 10.4, 8.18], [0.66, 7.75, 9.31], [4.89, 8.42, 2.75], [9.76, 0.41, 3.52], [5.7, 6.7, 4.25], [0.32, 10.55, 3.87], [2.24, 4.81, 1.77], [1.75, 11.0, 10.88], [5.66, 4.11, 10.97], [5.65, 3.86, 8.6], [9.84, 2.02, 0.55], [7.89, 7.09, 5.66], [4.36, 2.67, 1.42], [11.31, 6.04, 2.65], [10.51, 10.29, 1.86], [2.47, 9.63, 5.13], [7.16, 7.79, 2.79]], "Si": [[6.93, 5.94, 5.02], [3.51, 8.48, 1.93], [10.51, 3.02, 1.6], [11.31, 5.6, 6.87], [8.67, 10.42, 6.69], [3.27, 10.61, 0.02], [1.76, 7.46, 8.17], [9.73, 9.6, 0.62], [9.28, 1.37, 4.74], [9.49, 5.04, 9.17], [1.47, 9.43, 3.91], [10.02, 2.17, 10.32], [4.24, 0.88, 9.25], [3.11, 1.7, 1.45], [9.37, 7.65, 5.6], [4.6, 7.82, 7.9], [6.11, 10.46, 8.19], [5.35, 3.9, 1.13], [0.81, 5.41, 1.32], [1.6, 1.15, 10.35], [8.69, 11.12, 9.49], [11.21, 7.24, 10.56]]}}, "density": {"method": "The volume that VASP's r²SCAN+rVV10 gave after the learned potential's quench.", "known_error": "It was 4% from the measured density (root mean square) in 45 oxide glasses and dense films.", "caution": "Some of these results are doubtful; see the notes after them.", "g_per_cm3": 2.0, "notes_on_the_results": {"caution": ["In this cell, 11% of the volume lies over 2.2 Å from any atom, where another cell of this glass has 4%. Such holes can put the density, the conductivity and the dielectric constants far under a dense film's."]}}, "thermal_conductivity": {"method": "Calculated by the harmonic theory of Allen and Feldman, in r²SCAN+rVV10 without spin, by our plane-wave PAW DFT code. That relaxed the cell's atoms again at its volume, to 0.003 eV/Å, and found its force constants by perturbation theory, at 500 eV and Γ. They were interpolated to 4×4×4 wavevectors, with the long-ranged forces of the Born charges. A mode's diffusivity sums its couplings to the others by the heat flux, and we gave that sum's delta function a Gaussian's standard deviation of 1.7 meV, which is four spacings of the lower half of the modes. The modes have Bose–Einstein statistics, and the structure is frozen at every temperature. Anharmonicity, the long free paths of sound waves, any electrons' heat and a film's interfaces are left out.", "known_error": "It usually reads low, and it failed its check on films. For about 55 bulk oxide glasses at room temperature, it gave a median 0.8 of the measured value, and 0.65 to 1.1 for eight in ten. About a quarter of those were measured as diffusivities, which we multiplied by our own heat capacities. For 19 oxide and nitride films the median was 0.8 too, but that range was 0.5 to 1.6, and it predicted the changes between one laboratory's films no better than assuming none. In–Zn and In–Ga–Zn oxides read 0.45 to 0.75, and no oxide of Hf or Zr could be checked. Other temperatures are nearly unchecked, and the cold values can be much lower still, as Si₃N₄'s was at 100 K.", "at_300_k_w_per_m_k": 0.774, "along_x_y_and_z_at_300_k_w_per_m_k": [0.8, 0.775, 0.748], "by_temperature_w_per_m_k": {"100 K": 0.402, "150 K": 0.544, "200 K": 0.645, "250 K": 0.718, "300 K": 0.774, "400 K": 0.853, "500 K": 0.904, "600 K": 0.938}}, "dielectric_response": {"method": "Perturbation theory in r²SCAN+rVV10 by our DFT code, on a shifted 2×2×2 mesh, with the ions' part from the harmonic modes at Γ. One soft mode can dominate that part in a cell.", "known_error": "These weren't themselves checked against measurements. In 356 oxide cells both constants were a median 2% above those of a method in VASP, whose static constant erred by about 25% against measured oxides. That one was 1.6 to 1.8 times too high for five of nine films with much La or Zr, and only 0.4 to 0.6 of the four highest measured constants, those of Nb₂O₅, SrTa₂O₆, LaLuO₃ and a bismuth borate.", "electronic_dielectric_constant": 2.06, "static_dielectric_constant": 3.57, "mean_born_charges_e": {"Al": 2.69, "B": 2.18, "O": -1.58, "Si": 3.19}}, "notes_on_the_results": {"remarks": ["One melt gave no relaxation. The relaxation stalled."]}, "run_times": ["r²SCAN+rVV10 relaxation, perturbation theory with a field and Allen–Feldman sums in our DFT code (96 atoms): 382 s on 16 vCPUs (AMD EPYC)."]}